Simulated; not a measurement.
{"formula": "YPtSb", "space_group": "F-43m", "property": "relaxed structure and ground state", "method": {"name": "r²SCAN", "program": "dft", "spin_orbit_shift_from": {"band gap": "r²SCAN+SOC", "formation energy": "r²SCAN+SOC"}, "in_general": "The crystal is relaxed with density functional theory in a plane-wave PAW code, using r²SCAN, a meta-GGA functional, with spin. DFT starts from a learned potential's guess (PET-MAD or PET-OMat) where that lies near the starting structure, and from the starting structure too where the guess goes far. A few collinear magnetic orders are tried wherever a moment survives, and the relaxation keeps the starting symmetry unless such an order lowers it. All this is at 0 K, for perfectly ordered crystals, without zero-point energy, spin–orbit coupling, a Hubbard U or long-range dispersion forces."}, "structure": {"cell": {"a": 6.585}, "sites": [["Y", "4a", 0, 0, 0], ["Pt", "4c", 0.25, 0.25, 0.25], ["Sb", "4b", 0.5, 0.5, 0.5]], "relaxed_in": "r²SCAN", "starting_structure": "a measured one from the Crystallography Open Database", "before_relaxation": {"space_group": "F-43m", "cell": {"a": 6.516}, "sites": [["Y", "4a", 0, 0, 0], ["Pt", "4c", 0.25, 0.25, 0.25], ["Sb", "4b", 0.5, 0.5, 0.5]]}}, "values": {"volume_Å3_per_atom": 23.79, "density_g_per_cm3": 9.44, "formation_energy_eV_per_atom": -1.358, "cohesive_energy_eV_per_atom": 5.47, "band_gap_eV": 0.46, "least_direct_gap_eV": 0.46, "formation_energy_with_spin_orbit_eV_per_atom": -1.337, "band_gap_with_spin_orbit_eV": 0.25, "magnetic_order": "none"}, "measured": ["Measured at an unlisted temperature: a = 6.516 Å (Proc. Rare Earth Res. Conf., 11th 2, 642, 1974; COD 1537831). The relaxed volume is 3.2% larger."], "notes_on_the_results": {"notes": ["Relaxed YPtSb: space group F-43m, 3 atoms in the primitive cell, 23.79 Å³ per atom, 9.44 g/cm³", "Neighbours: Y has 4 Pt at 2.85 Å and 6 Sb at 3.29 Å. Pt has 4 Y at 2.85 Å and 4 Sb at 2.85 Å. Sb has 4 Pt at 2.85 Å and 6 Y at 3.29 Å.", "Formation energy: −1.358 eV per atom, from hcp Y (space group P6_3/mmc, ferromagnetic in r²SCAN, unlike the real metal; the moments lower it by about 40 meV per atom), fcc Pt (space group Fm-3m) and rhombohedral Sb (space group R-3m).", "Magnetism: no moments survive from a start with parallel spins.", "Band gap (r²SCAN): 0.46 eV, direct, at Γ.", "Band gap in r²SCAN, with spin–orbit coupling: 0.25 eV, against 0.46 eV without it. With it the gap is direct, or nearly so. The gaps alone don't show whether the coupling has inverted the bands.", "In r²SCAN the coupling raises the formation energy by 0.021 eV per atom, to −1.337."]}, "run_times": {"this_calculation": ["r²SCAN single point, 3 runs (3 atoms): from 4 s (5×5×5 k-mesh, spin-polarised) to 4 s (6×6×6 k-mesh) on 4 vCPUs (Intel Xeon), summing to 12 s.", "r²SCAN relaxation (3 atoms, 7×7×7 k-mesh, 4 steps): 4 s on 4 vCPUs (Intel Xeon).", "r²SCAN single point with band energies, 2 runs (3 atoms, 7×7×7 k-mesh): 3 s (bands at 2 k-points) and 4 s (bands at 72 k-points) on 4 vCPUs (Intel Xeon).", "r²SCAN+SOC single point with band energies, 2 runs (3 atoms, 6×6×6 k-mesh): 5 s (bands at 8 k-points) and 5 s (with a search for the band edges over many further k-points) on 4 vCPUs (Intel Xeon).", "Together these used 2.2 vCPU-minutes."]}}